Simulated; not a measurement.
{"formula": "Rb4MgF6", "space_group": "R-3c", "property": "refractive index and optical absorption", "method": {"name": "r²SCAN by independent particles, moved to HSE06's gap, without excitons, local fields, phonons or spin–orbit coupling", "program": "dft", "known_error": "In our tests on 54 crystals with direct gaps over 1.2 eV, it missed the refractive index measured below the gap by 3% on average, while Abbe numbers were about a quarter too high, and absorption near the edge was often only half the measured."}, "notes": ["The onsets rest on HSE06's gap, which is too narrow in such halides, and leave out excitons, which lower a real edge and so take back part of that error. In our tests on five, that gap lay from 1.5 eV under the measured edge of absorption to 0.3 above it.", "The remaining notes are on the crystal's structure and ground state.", "The gap of a halide in r²SCAN is typically 25 to 35% too narrow, by our tests."], "values": {"refractive_index_at_long_wavelengths": 1.43, "electronic_permittivity": 2.04, "refractive_index_at_589_nm": 1.43, "refractive_index_at_589_nm_by_polarisation": {"across c": 1.43, "along c": 1.44}, "birefringence_at_long_wavelengths": 0.003, "birefringence_at_589_nm": 0.003, "abbe_number": 100, "onset_of_direct_absorption_at_1_per_μm_eV": 7.78, "onset_above_band_gap_eV": 0.06, "onset_of_direct_absorption_at_10_per_μm_eV": 9.69, "direct_absorption_at_589_nm_per_μm": 0, "efficiency_of_an_ideal_solar_cell_0.5_μm_thick_by_direct_absorption_percent": 0.0}, "structure": {"cell": {"a": 10.404, "c": 13.243}, "sites": [["Rb", "6a", 0, 0, 0.25], ["Rb", "18e", 0.3623, 0, 0.25], ["Mg", "6b", 0, 0, 0], ["F", "36f", 0.0187, 0.1674, 0.4114]], "relaxed_in": "r²SCAN", "starting_structure": "a calculated one from the Alexandria database"}, "ground_state": {"method": "r²SCAN", "program": "dft", "energy_above_hull_meV_per_atom": 27, "magnetic_order": "none"}, "notes_on_the_results": {"notes": ["Every transition is moved up by 1.26 eV, which makes the least direct gap 7.72 eV, as in HSE06. That is also its band gap.", "The transition across r²SCAN's least direct gap, at Γ, is allowed: its Kane energy 2|p|²/m is 1.16 eV, as a mean over polarisations (0.00 across c and 3.5 along c). That is summed over the 3 transitions within about 0.03 eV of the lowest. Another strong transition lies only 0.08 eV higher, and isn't counted.", "The polarisations' onsets lie close together: their spread, from where one reaches 1 per μm to where all do, is 0.07 eV.", "Up to 15 eV, the mean ε₂, smoothed by 0.1 eV, has a peak of 2.2 at 12.6 eV."]}, "run_times": {"this_property": ["HSE06 single point with band energies (22 atoms, 3×3×3 k-mesh, bands at 4 k-points): 29 s on 16 vCPUs (AMD EPYC).", "r²SCAN single point with independent-particle optics (22 atoms, 54 k-points, 175 bands, k·p interpolation between the k-points): 38 s on 4 vCPUs (AMD EPYC).", "r²SCAN single point with independent-particle optics (22 atoms, 54 k-points, 1 k-point for the optics, 54 empty bands): 21 s on 4 vCPUs (AMD EPYC).", "Together these used 12 vCPU-minutes."]}}